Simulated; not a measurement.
{"material": "Ag₃Sn on SiGe(110)", "family": "metallic compounds on silicon and germanium", "design": {"semiconductor": "SiGe", "face": "(110)", "contact": "Ag3Sn"}, "name": "Ag₃Sn on SiGe(110)", "semiconductor": "SiGe", "semiconductor_face": "(110)", "contact": "Ag3Sn", "contact_structure": "relaxed from COD 9011118", "contact_space_group": "Pmmn", "spin": "none, so any magnetic order is left out", "terminating_element": null, "segregated_element": null, "method": "Periodic cells of alternating semiconductor and contact, each with two interfaces and its own orientation of the contact, which takes the strain. The learned potential PET-MAD chose each cell's endings and arrangement. Our DFT code then relaxed all but the semiconductor's middle in r²SCAN (PAW, 480 eV). A barrier joins r²SCAN's Fermi level to the bulk's HSE06 band edges through the electrostatic potential in that middle, with spin–orbit coupling in the valence edge. It and the interface energy are means of the cell's two interfaces. The interface energy is against the bulk semiconductor and the strained contact, whose strain energy is the learned potential's, at the chemical potentials given, which are in the middle of any range that is left free, and against the pure element for any added atoms. That with no reservoir has each cell at the potentials that favour it least, of those that the two crystals allow. A relaxation has settled once its forces are under 0.12 eV/Å and the next step promises under 0.03 eV, or once they are under 0.35 eV/Å and two steps have gained under 0.03 eV.", "check_against_measurements": {"summary": "This method failed its comparison with measurements on such contacts. Against published barriers of 12 compound contacts on Si and Ge, half of them sputtered nitrides and most with one reading, it was 0.30 eV off (root mean square). The difference between two contacts was 0.36 eV off, which is worse than the 0.26 eV of predicting none, and had the right sign in only 7 of 18 pairs that differ by 0.2 eV or more. Three of the nitrides, including the worst miss, had an amorphous layer at the interface, which the calculation lacks, but it fails without them too. SiGe and interface energies are unchecked. So these values are this method's, and aren't known to be a real contact's.", "properties": {}}, "notes": ["every interface is clean and at 0 K; the search lets the outer 3 to 4 Å of each crystal mix, which for a reactive metal can take up most or all of the contact, as that may be only 11 Å thick", "the search is short and can miss the lowest arrangement, and the barriers have no image lowering or band bending", "the k-mesh is shifted to leave out the zone's centre, so states at a band's very edge aren't sampled; a negative barrier means that the Fermi level lies in the band, and its size is rough", "VASP supplied the band edges' small steps from the k-mesh to the true extrema, and the spin–orbit shift", "SiGe is an ordered crystal, which stands for the alloy with equal parts"], "electron_barrier_eV": 0.78, "hole_barrier_eV": 0.25, "hse06_band_gap_eV": 1.03, "interface_energy_J_per_m2": 0.81, "interface_energy_with_no_reservoir_J_per_m2": 0.83, "values_are": "means over the cells", "cells_without_a_result": 0, "barrier_standard_error_eV": 0.08, "barrier_standard_error_is": "from the 0.14 eV by which such a contact's cells usually scatter", "chemical_potentials_against_the_elements_eV": {"Si": 0.01, "Ge": 0.01, "Ag": -0.01, "Sn": -0.04}, "cells": [{"contact_face": "(110)", "contact_strains_percent": [6.4, 1.8], "area_angstrom2": 43.5, "formula": "Ag23Ge25Si25Sn11", "electron_barrier_eV": 0.79, "hole_barrier_eV": 0.24, "interface_energy_J_per_m2": 0.8, "k_mesh": [6, 4, 1], "largest_force_eV_per_angstrom": 0.092, "relaxation_settled": true, "thickest_mixed_layer_angstrom": 0.0, "contact_atoms": 34, "contact_atoms_over_3.6_angstrom_from_the_semiconductors": 25, "structure_from_the_learned_potential": {"lattice_angstrom": [[0.0, 5.545, 0.0], [-7.841, 0.0, 0.0], [0.536, 1.423, 40.911]], "species": ["Ag", "Ag", "Ag", "Ag", "Ag", "Sn", "Sn", "Ag", "Sn", "Si", "Ge", "Ge", "Si", "Ge", "Si", "Ge", "Si", "Si", "Ge", "Si", "Ge", "Si", "Si", "Ge", "Ge", "Si", "Si", "Ge", "Ge", "Si", "Si", "Ge", "Ge", "Si", "Si", "Ge", "Ge", "Si", "Si", "Ge", "Ge", "Si", "Si", "Ge", "Ge", "Si", "Si", "Ge", "Ge", "Ge", "Ge", "Si", "Si", "Si", "Ge", "Si", "Ge", "Ge", "Si", "Sn", "Sn", "Ag", "Ag", "Ag", "Ag", "Ag", "Sn", "Sn", "Ag", "Ag", "Ag", "Ag", "Ag", "Ag", "Sn", "Sn", "Ag", "Ag", "Ag", "Ag", "Ag", "Ag", "Sn", "Sn"], "cartesian_positions_angstrom": [[-0.938, 5.778, -17.01], [-5.016, 4.051, -16.817], [-3.744, 1.218, -16.251], [-7.761, 3.067, -16.055], [-2.49, 4.005, -15.385], [0.302, 5.243, -14.227], [-5.748, 2.216, -14.313], [-4.534, 5.271, -14.023], [-2.019, 1.492, -14.055], [-5.837, 2.829, -11.734], [0.002, 4.137, -11.773], [-3.908, 4.238, -11.793], [-1.993, 2.799, -11.761], [-5.872, 1.356, -9.84], [-0.01, 5.547, -9.837], [-1.96, 1.397, -9.807], [-3.904, 5.546, -9.804], [-5.88, 2.766, -7.876], [-7.835, 4.166, -7.859], [-1.954, 2.777, -7.844], [-3.917, 4.159, -7.845], [-3.924, 0.001, -5.884], [0.006, -0.001, -5.888], [-5.88, 1.394, -5.894], [-1.956, 1.385, -5.885], [-1.96, 2.772, -3.921], [-5.881, 2.772, -3.921], [-3.921, 4.158, -3.921], [0.0, 4.158, -3.921], [0.0, 0.0, -1.96], [-3.921, 0.0, -1.96], [-1.96, 1.386, -1.96], [-5.881, 1.386, -1.96], [-5.881, 2.772, 0.0], [-1.96, 2.772, 0.0], [0.0, 4.158, 0.0], [-3.921, 4.158, 0.0], [-3.921, 0.0, 1.96], [0.0, 0.0, 1.96], [-5.881, 1.386, 1.96], [-1.96, 1.386, 1.96], [-1.96, 2.772, 3.921], [-5.881, 2.772, 3.921], [-3.921, 4.158, 3.921], [0.0, 4.158, 3.921], [0.002, -0.009, 5.897], [-3.93, 0.009, 5.869], [-1.955, 1.383, 5.883], [-5.891, 1.395, 5.898], [-3.928, 4.147, 7.804], [-7.845, 4.164, 7.882], [-1.962, 2.779, 7.837], [-5.89, 2.768, 7.886], [-3.931, 5.521, 9.753], [-1.974, 1.39, 9.788], [-7.851, 5.56, 9.852], [-5.874, 1.37, 9.846], [-3.848, 4.24, 11.752], [-2.101, 2.614, 11.869], [-0.126, 4.384, 12.21], [-5.794, 2.446, 12.338], [-2.631, 0.466, 13.254], [-5.508, 5.329, 13.652], [-1.587, 2.802, 14.398], [-0.323, -0.017, 14.853], [-4.356, 2.01, 14.932], [-6.998, 2.708, 15.808], [-3.356, 4.624, 15.745], [-2.024, 1.484, 16.829], [-5.949, -0.044, 16.663], [-0.917, 4.407, 17.521], [-4.746, 2.585, 17.686], [-7.497, 1.609, 18.481], [-3.676, -0.176, 18.545], [-2.433, 2.647, 19.45], [-6.4, 4.395, 19.38], [-5.171, 1.625, 20.362], [-1.258, -0.139, 20.238], [-4.074, 4.456, 21.286], [-7.908, 2.483, 21.172], [-2.822, 1.483, 22.107], [-6.731, -0.133, 22.115], [-5.62, 2.627, 23.081], [-1.612, 4.344, 22.9]]}, "structure_relaxed_in_r2scan": {"lattice_angstrom": [[0.0, 5.545, 0.0], [-7.841, 0.0, 0.0], [0.579, 1.382, 41.071]], "species": ["Ag", "Ag", "Ag", "Ag", "Ag", "Sn", "Sn", "Ag", "Sn", "Si", "Ge", "Ge", "Si", "Ge", "Si", "Ge", "Si", "Si", "Ge", "Si", "Ge", "Si", "Si", "Ge", "Ge", "Si", "Si", "Ge", "Ge", "Si", "Si", "Ge", "Ge", "Si", "Si", "Ge", "Ge", "Si", "Si", "Ge", "Ge", "Si", "Si", "Ge", "Ge", "Si", "Si", "Ge", "Ge", "Ge", "Ge", "Si", "Si", "Si", "Ge", "Si", "Ge", "Ge", "Si", "Sn", "Sn", "Ag", "Ag", "Ag", "Ag", "Ag", "Sn", "Sn", "Ag", "Ag", "Ag", "Ag", "Ag", "Ag", "Sn", "Sn", "Ag", "Ag", "Ag", "Ag", "Ag", "Ag", "Sn", "Sn"], "cartesian_positions_angstrom": [[-0.929, 5.852, -17.061], [-4.924, 4.044, -16.869], [-3.733, 1.284, -16.261], [-7.669, 3.168, -16.158], [-2.426, 3.983, -15.371], [0.153, 5.228, -14.193], [-5.806, 2.144, -14.32], [-4.533, 5.228, -14.082], [-2.18, 1.411, -13.942], [-5.819, 2.82, -11.758], [0.011, 4.122, -11.759], [-3.895, 4.266, -11.807], [-2.0, 2.809, -11.718], [-5.868, 1.368, -9.839], [-0.008, 5.545, -9.825], [-1.961, 1.399, -9.785], [-3.903, 5.543, -9.799], [-5.878, 2.767, -7.869], [-7.833, 4.167, -7.853], [-1.949, 2.78, -7.827], [-3.917, 4.159, -7.842], [-3.92, -0.001, -5.88], [0.009, -0.0, -5.884], [-5.877, 1.392, -5.89], [-1.956, 1.384, -5.877], [-1.96, 2.772, -3.921], [-5.881, 2.772, -3.921], [-3.921, 4.158, -3.921], [0.0, 4.158, -3.921], [0.0, 0.0, -1.96], [-3.921, 0.0, -1.96], [-1.96, 1.386, -1.96], [-5.881, 1.386, -1.96], [-5.881, 2.772, 0.0], [-1.96, 2.772, 0.0], [0.0, 4.158, 0.0], [-3.921, 4.158, 0.0], [-3.921, 0.0, 1.96], [0.0, 0.0, 1.96], [-5.881, 1.386, 1.96], [-1.96, 1.386, 1.96], [-1.96, 2.772, 3.921], [-5.881, 2.772, 3.921], [-3.921, 4.158, 3.921], [0.0, 4.158, 3.921], [-0.002, -0.008, 5.897], [-3.932, 0.008, 5.868], [-1.96, 1.386, 5.878], [-5.894, 1.398, 5.892], [-3.934, 4.152, 7.805], [-7.854, 4.166, 7.881], [-1.97, 2.776, 7.832], [-5.895, 2.773, 7.872], [-3.938, 5.533, 9.747], [-1.986, 1.393, 9.781], [-7.862, 5.555, 9.854], [-5.886, 1.37, 9.818], [-3.882, 4.2, 11.714], [-2.127, 2.616, 11.848], [-0.148, 4.335, 12.183], [-5.826, 2.476, 12.275], [-2.633, 0.465, 13.243], [-5.503, 5.372, 13.57], [-1.619, 2.824, 14.361], [-0.304, -0.058, 14.801], [-4.401, 2.052, 14.902], [-7.101, 2.545, 15.82], [-3.364, 4.655, 15.743], [-2.04, 1.507, 16.786], [-5.978, -0.107, 16.65], [-0.906, 4.441, 17.518], [-4.802, 2.582, 17.683], [-7.511, 1.65, 18.526], [-3.662, -0.205, 18.532], [-2.426, 2.539, 19.426], [-6.348, 4.533, 19.43], [-5.133, 1.681, 20.394], [-1.262, -0.21, 20.308], [-4.016, 4.474, 21.32], [-7.882, 2.498, 21.222], [-2.76, 1.56, 22.184], [-6.682, -0.158, 22.185], [-5.528, 2.535, 23.12], [-1.584, 4.427, 23.05]]}}, {"contact_face": "(100)", "contact_strains_percent": [6.4, -2.4], "area_angstrom2": 65.2, "formula": "Ag41Ge39Si39Sn15", "electron_barrier_eV": 0.75, "hole_barrier_eV": 0.28, "interface_energy_J_per_m2": 0.81, "k_mesh": [6, 2, 1], "largest_force_eV_per_angstrom": 0.062, "relaxation_settled": true, "thickest_mixed_layer_angstrom": 0.0, "contact_atoms": 56, "contact_atoms_over_3.6_angstrom_from_the_semiconductors": 40, "structure_from_the_learned_potential": {"lattice_angstrom": [[0.0, 5.545, 0.0], [-11.762, 0.0, 0.0], [-4.353, -0.152, 42.396]], "species": ["Sn", "Sn", "Ag", "Ag", "Ag", "Ag", "Ag", "Ag", "Ag", "Ag", "Ag", "Ag", "Ag", "Sn", "Sn", "Sn", "Si", "Si", "Ge", "Ge", "Si", "Ge", "Ge", "Ge", "Si", "Si", "Ge", "Si", "Si", "Si", "Si", "Ge", "Ge", "Ge", "Si", "Si", "Si", "Ge", "Ge", "Ge", "Si", "Si", "Si", "Ge", "Ge", "Ge", "Si", "Si", "Si", "Ge", "Ge", "Ge", "Si", "Si", "Si", "Ge", "Ge", "Ge", "Si", "Si", "Si", "Ge", "Ge", "Ge", "Si", "Si", "Si", "Ge", "Ge", "Ge", "Si", "Si", "Si", "Ge", "Ge", "Ge", "Ge", "Ge", "Ge", "Si", "Si", "Si", "Ge", "Si", "Si", "Si", "Ge", "Ge", "Si", "Ge", "Ge", "Ge", "Si", "Si", "Sn", "Ag", "Ag", "Sn", "Ag", "Ag", "Ag", "Ag", "Ag", "Ag", "Ag", "Ag", "Ag", "Ag", "Sn", "Sn", "Ag", "Ag", "Ag", "Ag", "Ag", "Ag", "Sn", "Sn", "Ag", "Ag", "Ag", "Ag", "Ag", "Ag", "Sn", "Sn", "Ag", "Ag", "Ag", "Ag", "Ag", "Ag", "Sn", "Sn"], "cartesian_positions_angstrom": [[-2.523, 3.564, -16.583], [-8.429, 3.598, -16.531], [-7.034, 0.948, -16.56], [-4.045, 1.049, -16.558], [-1.093, 0.755, -16.555], [-9.975, 0.735, -16.492], [-11.344, 3.522, -16.52], [-5.482, 3.868, -16.387], [-1.119, 4.414, -14.262], [-7.107, 4.896, -14.203], [-9.915, 4.433, -14.154], [-2.457, 1.766, -14.159], [-8.67, 1.746, -14.102], [-4.046, 4.951, -14.096], [-5.72, 1.931, -14.126], [-11.436, 1.307, -13.784], [-1.933, 2.73, -11.87], [-9.807, 2.711, -11.851], [-7.853, 4.188, -11.824], [-11.733, 4.202, -11.802], [-5.902, 2.792, -11.655], [-3.902, 4.072, -11.579], [-1.92, 1.403, -9.844], [-9.798, 1.39, -9.828], [-7.87, 5.521, -9.826], [-11.744, 5.552, -9.826], [-5.903, 1.335, -9.778], [-3.894, 5.589, -9.768], [-1.946, 2.768, -7.862], [-9.802, 2.761, -7.855], [-5.882, 2.769, -7.844], [-11.752, 4.16, -7.858], [-7.847, 4.152, -7.85], [-3.907, 4.155, -7.838], [0.002, -0.005, -5.888], [-7.842, -0.004, -5.887], [-3.917, -0.002, -5.88], [-1.954, 1.387, -5.889], [-9.8, 1.384, -5.885], [-5.879, 1.386, -5.88], [-9.802, 2.772, -3.921], [-5.881, 2.772, -3.921], [-1.96, 2.772, -3.921], [0.0, 4.158, -3.921], [-7.841, 4.158, -3.921], [-3.921, 4.158, -3.921], [-7.841, 0.0, -1.96], [-3.921, 0.0, -1.96], [0.0, 0.0, -1.96], [-9.802, 1.386, -1.96], [-5.881, 1.386, -1.96], [-1.96, 1.386, -1.96], [-5.881, 2.772, 0.0], [-1.96, 2.772, 0.0], [-9.802, 2.772, 0.0], [-7.841, 4.158, 0.0], [-3.921, 4.158, 0.0], [0.0, 4.158, 0.0], [-3.921, 0.0, 1.96], [0.0, 0.0, 1.96], [-7.841, 0.0, 1.96], [-5.881, 1.386, 1.96], [-1.96, 1.386, 1.96], [-9.802, 1.386, 1.96], [-1.96, 2.772, 3.921], [-9.802, 2.772, 3.921], [-5.881, 2.772, 3.921], [-3.921, 4.158, 3.921], [0.0, 4.158, 3.921], [-7.841, 4.158, 3.921], [-0.004, -0.006, 5.886], [-7.846, -0.005, 5.886], [-3.924, -0.003, 5.886], [-1.962, 1.384, 5.886], [-9.804, 1.386, 5.884], [-5.884, 1.384, 5.884], [-3.926, 4.153, 7.848], [-7.843, 4.154, 7.851], [-0.011, 4.154, 7.853], [-9.809, 2.764, 7.856], [-5.884, 2.763, 7.854], [-1.972, 2.762, 7.857], [-9.81, 1.354, 9.807], [-0.028, 5.553, 9.81], [-7.837, 5.546, 9.813], [-3.933, 5.533, 9.82], [-5.878, 1.374, 9.815], [-1.988, 1.38, 9.824], [-9.814, 2.817, 11.7], [-0.031, 4.171, 11.743], [-7.826, 4.164, 11.756], [-3.937, 4.149, 11.779], [-5.901, 2.689, 11.835], [-1.957, 2.707, 11.838], [-3.974, 1.168, 13.671], [-6.806, 1.561, 13.995], [-1.142, 1.581, 14.007], [-9.856, 1.757, 14.1], [-5.52, 4.288, 14.114], [-2.454, 4.282, 14.129], [-11.342, 4.75, 14.189], [-8.385, 4.738, 14.185], [-5.42, 0.609, 16.39], [-2.527, 0.626, 16.395], [-9.865, 3.652, 16.402], [-3.988, 3.398, 16.421], [-8.365, 0.8, 16.484], [-11.35, 0.812, 16.49], [-6.945, 3.432, 16.448], [-1.02, 3.452, 16.455], [-2.509, 4.436, 18.783], [-8.392, 4.531, 18.785], [-11.336, 4.541, 18.794], [-5.462, 4.422, 18.779], [-1.074, 1.596, 18.818], [-6.889, 1.587, 18.812], [-3.98, 1.634, 18.771], [-9.859, 1.796, 18.823], [-2.516, 0.635, 21.15], [-8.414, 0.703, 21.154], [-11.33, 0.719, 21.164], [-5.438, 0.625, 21.125], [-3.976, 3.52, 21.133], [-9.861, 3.652, 21.177], [-1.016, 3.458, 21.161], [-6.951, 3.462, 21.163], [-2.497, 4.43, 23.51], [-8.393, 4.544, 23.588], [-11.322, 4.539, 23.547], [-5.434, 4.424, 23.483], [-1.088, 1.592, 23.506], [-6.899, 1.556, 23.44], [-3.99, 1.645, 23.508], [-9.88, 1.812, 23.517]]}, "structure_relaxed_in_r2scan": {"lattice_angstrom": [[0.0, 5.545, 0.0], [-11.762, 0.0, 0.0], [-4.374, -0.139, 42.462]], "species": ["Sn", "Sn", "Ag", "Ag", "Ag", "Ag", "Ag", "Ag", "Ag", "Ag", "Ag", "Ag", "Ag", "Sn", "Sn", "Sn", "Si", "Si", "Ge", "Ge", "Si", "Ge", "Ge", "Ge", "Si", "Si", "Ge", "Si", "Si", "Si", "Si", "Ge", "Ge", "Ge", "Si", "Si", "Si", "Ge", "Ge", "Ge", "Si", "Si", "Si", "Ge", "Ge", "Ge", "Si", "Si", "Si", "Ge", "Ge", "Ge", "Si", "Si", "Si", "Ge", "Ge", "Ge", "Si", "Si", "Si", "Ge", "Ge", "Ge", "Si", "Si", "Si", "Ge", "Ge", "Ge", "Si", "Si", "Si", "Ge", "Ge", "Ge", "Ge", "Ge", "Ge", "Si", "Si", "Si", "Ge", "Si", "Si", "Si", "Ge", "Ge", "Si", "Ge", "Ge", "Ge", "Si", "Si", "Sn", "Ag", "Ag", "Sn", "Ag", "Ag", "Ag", "Ag", "Ag", "Ag", "Ag", "Ag", "Ag", "Ag", "Sn", "Sn", "Ag", "Ag", "Ag", "Ag", "Ag", "Ag", "Sn", "Sn", "Ag", "Ag", "Ag", "Ag", "Ag", "Ag", "Sn", "Sn", "Ag", "Ag", "Ag", "Ag", "Ag", "Ag", "Sn", "Sn"], "cartesian_positions_angstrom": [[-2.522, 3.615, -16.557], [-8.431, 3.641, -16.528], [-7.004, 0.954, -16.557], [-4.019, 1.027, -16.575], [-1.07, 0.813, -16.533], [-9.98, 0.778, -16.489], [-11.344, 3.564, -16.564], [-5.448, 3.809, -16.358], [-1.108, 4.415, -14.265], [-7.117, 4.897, -14.204], [-9.91, 4.424, -14.182], [-2.475, 1.794, -14.132], [-8.677, 1.752, -14.119], [-4.032, 5.007, -14.044], [-5.736, 1.889, -14.097], [-11.429, 1.251, -13.739], [-1.962, 2.722, -11.838], [-9.805, 2.714, -11.833], [-7.867, 4.205, -11.834], [-11.752, 4.171, -11.794], [-5.907, 2.81, -11.649], [-3.91, 4.08, -11.564], [-1.928, 1.395, -9.825], [-9.802, 1.379, -9.819], [-7.868, 5.515, -9.813], [-11.751, 5.549, -9.819], [-5.907, 1.343, -9.772], [-3.902, 5.587, -9.746], [-1.946, 2.773, -7.856], [-9.8, 2.766, -7.854], [-5.887, 2.773, -7.839], [-11.752, 4.155, -7.856], [-7.848, 4.153, -7.842], [-3.912, 4.153, -7.827], [0.002, -0.002, -5.889], [-7.843, 0.0, -5.883], [-3.915, 0.0, -5.874], [-1.954, 1.389, -5.889], [-9.803, 1.386, -5.885], [-5.88, 1.384, -5.879], [-9.802, 2.772, -3.921], [-5.881, 2.772, -3.921], [-1.96, 2.772, -3.921], [0.0, 4.158, -3.921], [-7.841, 4.158, -3.921], [-3.921, 4.158, -3.921], [-7.841, 0.0, -1.96], [-3.921, 0.0, -1.96], [0.0, 0.0, -1.96], [-9.802, 1.386, -1.96], [-5.881, 1.386, -1.96], [-1.96, 1.386, -1.96], [-5.881, 2.772, 0.0], [-1.96, 2.772, 0.0], [-9.802, 2.772, 0.0], [-7.841, 4.158, 0.0], [-3.921, 4.158, 0.0], [0.0, 4.158, 0.0], [-3.921, 0.0, 1.96], [0.0, 0.0, 1.96], [-7.841, 0.0, 1.96], [-5.881, 1.386, 1.96], [-1.96, 1.386, 1.96], [-9.802, 1.386, 1.96], [-1.96, 2.772, 3.921], [-9.802, 2.772, 3.921], [-5.881, 2.772, 3.921], [-3.921, 4.158, 3.921], [0.0, 4.158, 3.921], [-7.841, 4.158, 3.921], [-0.009, 0.001, 5.878], [-7.842, 0.002, 5.879], [-3.925, 0.001, 5.888], [-1.967, 1.389, 5.883], [-9.806, 1.385, 5.878], [-5.883, 1.388, 5.884], [-3.927, 4.154, 7.852], [-7.842, 4.156, 7.836], [-0.013, 4.157, 7.836], [-9.809, 2.783, 7.832], [-5.881, 2.774, 7.849], [-1.974, 2.773, 7.848], [-9.812, 1.374, 9.77], [-0.02, 5.566, 9.778], [-7.844, 5.564, 9.779], [-3.933, 5.542, 9.819], [-5.88, 1.38, 9.804], [-1.987, 1.382, 9.805], [-9.818, 2.845, 11.65], [-0.028, 4.204, 11.718], [-7.841, 4.2, 11.72], [-3.938, 4.123, 11.774], [-5.942, 2.724, 11.805], [-1.924, 2.733, 11.8], [-3.954, 1.027, 13.659], [-6.781, 1.549, 13.952], [-1.154, 1.558, 13.956], [-9.853, 1.756, 14.051], [-5.541, 4.245, 14.108], [-2.402, 4.24, 14.13], [-11.338, 4.758, 14.168], [-8.382, 4.754, 14.159], [-5.41, 0.62, 16.356], [-2.533, 0.638, 16.362], [-9.856, 3.639, 16.376], [-3.978, 3.42, 16.438], [-8.365, 0.829, 16.451], [-11.351, 0.819, 16.467], [-6.916, 3.444, 16.432], [-1.025, 3.447, 16.45], [-2.503, 4.432, 18.807], [-8.385, 4.494, 18.754], [-11.337, 4.484, 18.786], [-5.459, 4.431, 18.808], [-1.068, 1.601, 18.838], [-6.898, 1.595, 18.827], [-3.98, 1.595, 18.753], [-9.86, 1.713, 18.808], [-2.529, 0.676, 21.177], [-8.403, 0.686, 21.175], [-11.334, 0.711, 21.191], [-5.413, 0.663, 21.162], [-3.97, 3.51, 21.168], [-9.848, 3.59, 21.192], [-1.02, 3.527, 21.196], [-6.947, 3.529, 21.156], [-2.487, 4.451, 23.55], [-8.386, 4.501, 23.621], [-11.315, 4.486, 23.605], [-5.443, 4.44, 23.531], [-1.062, 1.615, 23.555], [-6.9, 1.587, 23.481], [-3.988, 1.641, 23.544], [-9.869, 1.694, 23.564]]}}, {"contact_face": "(001)", "contact_strains_percent": [6.2, -5.6], "area_angstrom2": 87.0, "formula": "Ag52Ge52Si52Sn18", "electron_barrier_eV": 0.8, "hole_barrier_eV": 0.24, "interface_energy_J_per_m2": 0.82, "k_mesh": [4, 2, 1], "largest_force_eV_per_angstrom": 0.062, "relaxation_settled": true, "thickest_mixed_layer_angstrom": 0.0, "contact_atoms": 70, "contact_atoms_over_3.6_angstrom_from_the_semiconductors": 48, "structure_from_the_learned_potential": {"lattice_angstrom": [[7.841, 0.0, 0.0], [0.0, 11.089, 0.0], [-2.697, 2.74, 41.192]], "species": ["Ag", "Ag", "Ag", "Ag", "Ag", "Ag", "Ag", "Ag", "Ag", "Ag", "Ag", "Ag", "Ag", "Sn", "Sn", "Sn", "Ag", "Si", "Si", "Si", "Ge", "Ge", "Ge", "Si", "Ge", "Ge", "Ge", "Si", "Ge", "Si", "Si", "Ge", "Si", "Si", "Si", "Si", "Si", "Ge", "Ge", "Ge", "Ge", "Si", "Si", "Si", "Si", "Ge", "Ge", "Ge", "Ge", "Si", "Si", "Si", "Si", "Ge", "Ge", "Ge", "Ge", "Si", "Si", "Si", "Si", "Ge", "Ge", "Ge", "Ge", "Si", "Si", "Si", "Si", "Ge", "Ge", "Ge", "Ge", "Si", "Si", "Si", "Si", "Ge", "Ge", "Ge", "Ge", "Si", "Si", "Si", "Si", "Ge", "Ge", "Ge", "Ge", "Si", "Si", "Si", "Si", "Ge", "Ge", "Ge", "Ge", "Ge", "Ge", "Ge", "Ge", "Si", "Si", "Si", "Si", "Si", "Ge", "Si", "Si", "Ge", "Ge", "Si", "Ge", "Ge", "Ge", "Si", "Si", "Si", "Ge", "Ge", "Si", "Ag", "Ag", "Sn", "Sn", "Sn", "Ag", "Ag", "Ag", "Ag", "Ag", "Ag", "Ag", "Ag", "Ag", "Ag", "Ag", "Ag", "Sn", "Sn", "Sn", "Ag", "Ag", "Ag", "Ag", "Ag", "Ag", "Sn", "Sn", "Sn", "Ag", "Ag", "Ag", "Ag", "Ag", "Ag", "Ag", "Ag", "Ag", "Ag", "Ag", "Ag", "Sn", "Sn", "Sn", "Ag", "Ag", "Ag", "Ag", "Ag", "Ag", "Sn", "Sn", "Sn"], "cartesian_positions_angstrom": [[7.124, 9.372, -16.505], [4.389, 2.058, -16.371], [1.975, 0.329, -16.335], [6.975, 3.789, -16.229], [1.916, 5.784, -16.217], [4.556, 7.645, -16.194], [3.527, 4.016, -14.542], [2.944, 9.318, -14.52], [0.989, 2.477, -14.467], [0.491, 7.937, -14.428], [6.044, 1.696, -14.123], [5.671, 9.793, -14.16], [0.412, 10.832, -14.1], [0.075, 5.196, -14.03], [5.479, 6.727, -13.76], [3.318, 0.933, -13.663], [2.685, 6.432, -13.47], [1.941, 8.289, -11.9], [5.894, 2.746, -11.876], [2.094, 2.694, -11.837], [3.964, 4.247, -11.854], [7.82, 9.717, -11.841], [3.87, 9.752, -11.774], [5.849, 8.346, -11.716], [0.068, 4.026, -11.66], [5.878, 1.408, -9.866], [1.982, 6.967, -9.849], [7.832, 11.094, -9.862], [1.964, 1.372, -9.82], [3.915, 5.555, -9.838], [0.039, 5.564, -9.811], [5.884, 6.917, -9.783], [3.925, 11.107, -9.796], [5.883, 2.772, -7.877], [1.963, 8.331, -7.866], [1.956, 2.771, -7.862], [5.896, 8.313, -7.832], [0.003, 9.723, -7.87], [3.92, 4.158, -7.871], [7.846, 4.169, -7.85], [3.937, 9.699, -7.846], [0.002, 0.002, -5.89], [0.004, 5.544, -5.882], [3.924, 0.003, -5.886], [3.919, 5.54, -5.895], [5.884, 6.926, -5.876], [5.885, 1.394, -5.896], [1.963, 6.938, -5.896], [1.964, 1.389, -5.889], [1.96, 2.772, -3.921], [1.96, 8.317, -3.921], [5.881, 2.772, -3.921], [5.881, 8.317, -3.921], [0.0, 9.703, -3.921], [0.0, 4.158, -3.921], [3.921, 9.703, -3.921], [3.921, 4.158, -3.921], [3.921, 5.545, -1.96], [3.921, 0.0, -1.96], [0.0, 5.545, -1.96], [0.0, 0.0, -1.96], [1.96, 1.386, -1.96], [1.96, 6.931, -1.96], [5.881, 1.386, -1.96], [5.881, 6.931, -1.96], [5.881, 8.317, 0.0], [5.881, 2.772, 0.0], [1.96, 8.317, 0.0], [1.96, 2.772, 0.0], [3.921, 4.158, 0.0], [3.921, 9.703, 0.0], [0.0, 4.158, 0.0], [0.0, 9.703, 0.0], [0.0, 0.0, 1.96], [0.0, 5.545, 1.96], [3.921, 0.0, 1.96], [3.921, 5.545, 1.96], [5.881, 6.931, 1.96], [5.881, 1.386, 1.96], [1.96, 6.931, 1.96], [1.96, 1.386, 1.96], [1.96, 2.772, 3.921], [1.96, 8.317, 3.921], [5.881, 2.772, 3.921], [5.881, 8.317, 3.921], [0.0, 9.703, 3.921], [0.0, 4.158, 3.921], [3.921, 9.703, 3.921], [3.921, 4.158, 3.921], [3.918, 5.544, 5.878], [3.918, -0.006, 5.896], [-0.004, 5.539, 5.896], [-0.004, 0.004, 5.872], [1.961, 1.391, 5.895], [1.958, 6.924, 5.879], [5.878, 1.393, 5.891], [5.879, 6.931, 5.898], [7.838, 9.68, 7.809], [3.919, 4.169, 7.842], [3.908, 9.698, 7.87], [0.007, 4.176, 7.881], [5.886, 2.79, 7.854], [1.955, 8.293, 7.853], [1.959, 2.769, 7.876], [5.868, 8.306, 7.884], [7.824, 11.087, 9.734], [5.884, 1.375, 9.789], [3.926, 5.571, 9.796], [3.929, 11.091, 9.835], [1.946, 1.366, 9.839], [1.947, 6.93, 9.846], [7.816, 5.539, 9.882], [5.878, 6.952, 9.892], [3.924, 4.032, 11.609], [7.8, 9.672, 11.656], [2.019, 8.439, 11.735], [1.93, 2.736, 11.826], [5.869, 2.646, 11.83], [7.793, 4.146, 11.864], [4.01, 9.827, 11.891], [5.898, 8.23, 11.972], [4.734, 0.967, 13.457], [6.893, 6.052, 13.516], [7.49, 0.224, 13.747], [2.028, 7.216, 14.042], [4.095, 5.055, 14.042], [1.978, 1.689, 14.052], [4.836, 7.811, 14.358], [2.91, 10.137, 14.323], [1.222, 4.455, 14.374], [6.584, 2.876, 14.493], [7.484, 8.627, 14.641], [5.659, 10.405, 15.854], [3.346, 3.14, 16.013], [5.796, 4.93, 16.292], [0.492, 6.569, 16.382], [0.46, 1.032, 16.363], [3.046, 8.473, 16.532], [3.213, 0.356, 16.916], [5.773, 7.68, 17.162], [0.491, 3.797, 17.093], [5.703, 2.004, 17.108], [0.432, 9.421, 17.205], [3.126, 5.706, 17.216], [1.852, 2.045, 18.89], [4.445, 9.508, 18.916], [7.043, 5.729, 18.951], [4.453, 3.894, 18.972], [7.0, 0.192, 18.95], [1.786, 7.559, 19.013], [7.063, 2.974, 19.728], [1.833, 10.379, 19.627], [4.445, 6.684, 19.741], [4.411, 1.135, 19.743], [7.002, 8.502, 19.77], [1.811, 4.778, 19.752], [5.733, 4.816, 21.523], [0.499, 1.104, 21.444], [3.103, 8.51, 21.465], [3.14, 2.959, 21.539], [5.701, 10.38, 21.525], [0.529, 6.66, 21.524], [3.062, 0.159, 22.227], [5.721, 7.606, 22.274], [0.521, 3.867, 22.263], [5.766, 2.082, 22.285], [0.492, 9.443, 22.259], [3.156, 5.722, 22.303], [1.824, 2.018, 24.183], [4.396, 9.325, 24.175], [7.001, 5.812, 24.048], [4.379, 3.801, 24.326], [7.07, 0.191, 24.088], [1.827, 7.644, 24.081]]}, "structure_relaxed_in_r2scan": {"lattice_angstrom": [[7.841, 0.0, 0.0], [0.0, 11.089, 0.0], [-2.678, 2.747, 41.231]], "species": ["Ag", "Ag", "Ag", "Ag", "Ag", "Ag", "Ag", "Ag", "Ag", "Ag", "Ag", "Ag", "Ag", "Sn", "Sn", "Sn", "Ag", "Si", "Si", "Si", "Ge", "Ge", "Ge", "Si", "Ge", "Ge", "Ge", "Si", "Ge", "Si", "Si", "Ge", "Si", "Si", "Si", "Si", "Si", "Ge", "Ge", "Ge", "Ge", "Si", "Si", "Si", "Si", "Ge", "Ge", "Ge", "Ge", "Si", "Si", "Si", "Si", "Ge", "Ge", "Ge", "Ge", "Si", "Si", "Si", "Si", "Ge", "Ge", "Ge", "Ge", "Si", "Si", "Si", "Si", "Ge", "Ge", "Ge", "Ge", "Si", "Si", "Si", "Si", "Ge", "Ge", "Ge", "Ge", "Si", "Si", "Si", "Si", "Ge", "Ge", "Ge", "Ge", "Si", "Si", "Si", "Si", "Ge", "Ge", "Ge", "Ge", "Ge", "Ge", "Ge", "Ge", "Si", "Si", "Si", "Si", "Si", "Ge", "Si", "Si", "Ge", "Ge", "Si", "Ge", "Ge", "Ge", "Si", "Si", "Si", "Ge", "Ge", "Si", "Ag", "Ag", "Sn", "Sn", "Sn", "Ag", "Ag", "Ag", "Ag", "Ag", "Ag", "Ag", "Ag", "Ag", "Ag", "Ag", "Ag", "Sn", "Sn", "Sn", "Ag", "Ag", "Ag", "Ag", "Ag", "Ag", "Sn", "Sn", "Sn", "Ag", "Ag", "Ag", "Ag", "Ag", "Ag", "Ag", "Ag", "Ag", "Ag", "Ag", "Ag", "Sn", "Sn", "Sn", "Ag", "Ag", "Ag", "Ag", "Ag", "Ag", "Sn", "Sn", "Sn"], "cartesian_positions_angstrom": [[7.097, 9.364, -16.526], [4.394, 2.071, -16.358], [1.975, 0.345, -16.308], [6.969, 3.794, -16.218], [1.867, 5.764, -16.217], [4.491, 7.63, -16.137], [3.562, 4.059, -14.557], [2.919, 9.343, -14.514], [0.968, 2.472, -14.468], [0.494, 7.923, -14.477], [6.047, 1.683, -14.099], [5.658, 9.795, -14.179], [0.391, 10.846, -14.09], [0.065, 5.195, -13.985], [5.495, 6.737, -13.715], [3.316, 0.953, -13.653], [2.68, 6.443, -13.45], [1.965, 8.279, -11.868], [5.904, 2.74, -11.86], [2.098, 2.663, -11.803], [3.963, 4.217, -11.86], [7.837, 9.679, -11.846], [3.858, 9.769, -11.743], [5.839, 8.364, -11.687], [0.077, 4.011, -11.642], [5.879, 1.405, -9.853], [1.994, 6.953, -9.832], [7.833, 11.09, -9.865], [1.969, 1.362, -9.788], [3.925, 5.537, -9.841], [0.047, 5.557, -9.796], [5.883, 6.911, -9.772], [3.931, 11.11, -9.762], [5.891, 2.774, -7.869], [1.965, 8.324, -7.861], [1.957, 2.778, -7.848], [5.899, 8.304, -7.825], [0.003, 9.712, -7.877], [3.925, 4.153, -7.872], [7.846, 4.172, -7.836], [3.938, 9.686, -7.832], [0.002, -0.001, -5.895], [0.005, 5.547, -5.873], [3.927, 0.003, -5.884], [3.92, 5.539, -5.896], [5.884, 6.923, -5.869], [5.887, 1.393, -5.894], [1.963, 6.936, -5.892], [1.962, 1.388, -5.886], [1.96, 2.772, -3.921], [1.96, 8.317, -3.921], [5.881, 2.772, -3.921], [5.881, 8.317, -3.921], [0.0, 9.703, -3.921], [0.0, 4.158, -3.921], [3.921, 9.703, -3.921], [3.921, 4.158, -3.921], [3.921, 5.545, -1.96], [3.921, 0.0, -1.96], [0.0, 5.545, -1.96], [0.0, 0.0, -1.96], [1.96, 1.386, -1.96], [1.96, 6.931, -1.96], [5.881, 1.386, -1.96], [5.881, 6.931, -1.96], [5.881, 8.317, 0.0], [5.881, 2.772, 0.0], [1.96, 8.317, 0.0], [1.96, 2.772, 0.0], [3.921, 4.158, 0.0], [3.921, 9.703, 0.0], [0.0, 4.158, 0.0], [0.0, 9.703, 0.0], [0.0, 0.0, 1.96], [0.0, 5.545, 1.96], [3.921, 0.0, 1.96], [3.921, 5.545, 1.96], [5.881, 6.931, 1.96], [5.881, 1.386, 1.96], [1.96, 6.931, 1.96], [1.96, 1.386, 1.96], [1.96, 2.772, 3.921], [1.96, 8.317, 3.921], [5.881, 2.772, 3.921], [5.881, 8.317, 3.921], [0.0, 9.703, 3.921], [0.0, 4.158, 3.921], [3.921, 9.703, 3.921], [3.921, 4.158, 3.921], [3.92, 5.541, 5.874], [3.919, -0.005, 5.893], [-0.001, 5.539, 5.894], [-0.0, 0.003, 5.87], [1.961, 1.39, 5.895], [1.961, 6.92, 5.871], [5.879, 1.389, 5.887], [5.879, 6.929, 5.896], [7.844, 9.673, 7.798], [3.916, 4.164, 7.835], [3.915, 9.689, 7.856], [0.006, 4.169, 7.879], [5.883, 2.79, 7.843], [1.962, 8.291, 7.836], [1.959, 2.768, 7.875], [5.876, 8.305, 7.874], [7.83, 11.079, 9.719], [5.894, 1.364, 9.768], [3.93, 5.556, 9.786], [3.932, 11.082, 9.814], [1.952, 1.36, 9.841], [1.949, 6.918, 9.813], [7.819, 5.533, 9.871], [5.877, 6.946, 9.873], [3.942, 4.024, 11.615], [7.798, 9.671, 11.64], [2.012, 8.435, 11.682], [1.943, 2.728, 11.832], [5.901, 2.658, 11.785], [7.815, 4.143, 11.866], [4.008, 9.803, 11.86], [5.897, 8.225, 11.94], [4.776, 1.006, 13.414], [6.898, 6.073, 13.496], [7.511, 0.251, 13.728], [1.998, 7.219, 13.974], [4.062, 5.08, 14.035], [2.016, 1.68, 14.074], [4.833, 7.811, 14.329], [3.052, 10.15, 14.31], [1.209, 4.478, 14.394], [6.594, 2.89, 14.513], [7.487, 8.628, 14.648], [5.677, 10.404, 15.876], [3.376, 3.153, 16.027], [5.811, 4.936, 16.276], [0.515, 6.59, 16.398], [0.431, 1.013, 16.359], [2.984, 8.476, 16.49], [3.184, 0.374, 16.857], [5.736, 7.674, 17.14], [0.49, 3.803, 17.082], [5.696, 2.009, 17.124], [0.382, 9.406, 17.234], [3.157, 5.72, 17.248], [1.857, 2.044, 18.872], [4.414, 9.512, 18.89], [7.032, 5.742, 18.948], [4.469, 3.881, 19.0], [6.977, 0.206, 18.946], [1.772, 7.555, 18.993], [7.088, 2.993, 19.741], [1.803, 10.375, 19.625], [4.441, 6.685, 19.779], [4.4, 1.125, 19.756], [6.968, 8.506, 19.786], [1.804, 4.78, 19.758], [5.75, 4.829, 21.537], [0.478, 1.09, 21.435], [3.084, 8.514, 21.446], [3.137, 2.958, 21.54], [5.693, 10.391, 21.537], [0.524, 6.652, 21.522], [3.051, 0.173, 22.222], [5.714, 7.625, 22.308], [0.529, 3.85, 22.316], [5.772, 2.09, 22.312], [0.469, 9.43, 22.286], [3.151, 5.719, 22.322], [1.826, 2.005, 24.209], [4.368, 9.344, 24.179], [7.015, 5.822, 24.071], [4.392, 3.81, 24.331], [7.068, 0.192, 24.125], [1.832, 7.666, 24.09]]}}], "run_times": ["structure search with the learned potential PET-MAD, 3 runs (84 to 174 atoms): 345 to 720 s each on 16 vCPUs (AMD EPYC, Intel Xeon).", "r²SCAN relaxation in our DFT code, 3 runs (84 to 174 atoms): 110 to 339 s each on 16 vCPUs (AMD EPYC, Intel Xeon).", "r²SCAN single point in our DFT code (84 atoms): 532 s on 16 vCPUs (Intel Xeon).", "r²SCAN single point in our DFT code, 2 runs (134 to 174 atoms): 185 to 190 s each on 16 vCPUs (AMD EPYC, Intel Xeon)."]}